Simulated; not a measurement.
{"formula": "C20H22CdN8O6", "space_group": "P-1", "property": "band gap under pressure", "method": {"name": "r²SCAN+rVV10, from cells of slightly less and more volume with the shape and atoms relaxed, at 0 K", "program": "dft", "known_error": "In our tests of r²SCAN on nine mostly stiff crystals without moments, the gap's dE/d ln V was on average 1.0 eV from the measured one and its dE/dP 7 meV per GPa, though a soft crystal's error per GPa can be many times that."}, "notes": ["Its molecules, chains or layers are only weakly bound to one another, so the modulus, and any slope per GPa, is rough.", "The remaining notes are on the crystal's structure and ground state.", "The gap in r²SCAN+rVV10 is typically 20 to 30% too narrow, by our tests."], "caution": "Some of these results are doubtful; see the notes after them.", "values": {"gap_slope_with_pressure_meV_per_GPa": 34.1, "gap_slope_with_log_volume_eV": -0.44, "least_direct_gap_slope_with_log_volume_eV": 0.27, "hydrostatic_bulk_modulus_GPa": 12.9}, "structure": {"cell": {"a": 5.572, "b": 9.634, "c": 11.041, "alpha": 69.09, "beta": 79.4, "gamma": 83.13}, "sites": [["Cd", "1a", 0, 0, 0], ["C", "2i", 0.0161, 0.6035, 0.2054], ["C", "2i", 0.0426, 0.5357, 0.7075], ["C", "2i", 0.0939, 0.3929, 0.3941], ["C", "2i", 0.1643, 0.1201, 0.2013], ["C", "2i", 0.2129, 0.6735, 0.2185], ["C", "2i", 0.2949, 0.4578, 0.4061], ["C", "2i", 0.3538, 0.5967, 0.3188], ["C", "2i", 0.4508, 0.3161, 0.1153], ["C", "2i", 0.4668, 0.8666, 0.1337], ["C", "2i", 0.4768, 0.1151, 0.3283], ["O", "2i", 0.0601, 0.1658, 0.1019], ["O", "2i", 0.1443, 0.1931, 0.5807], ["O", "2i", 0.1521, 0.8051, 0.5229], ["N", "2i", 0.0254, 0.2516, 0.4895], ["N", "2i", 0.2647, 0.8146, 0.1322], ["N", "2i", 0.3464, 0.1859, 0.2171], ["N", "2i", 0.3539, 0.0797, 0.8681], ["H", "2i", 0.0865, 0.3392, 0.8746], ["H", "2i", 0.1095, 0.0197, 0.2846], ["H", "2i", 0.1932, 0.5909, 0.7165], ["H", "2i", 0.3406, 0.3548, 0.0365], ["H", "2i", 0.3433, 0.9287, 0.7049], ["H", "2i", 0.4016, 0.3976, 0.4834], ["H", "2i", 0.3744, 0.0235, 0.3999], ["H", "2i", 0.3613, 0.7125, 0.922], ["H", "2i", 0.451, 0.4039, 0.1564], ["H", "2i", 0.5089, 0.6494, 0.3268], ["H", "2i", 0.4998, 0.1957, 0.3731]], "relaxed_in": "r²SCAN+rVV10", "starting_structure": "a measured one from the Crystallography Open Database"}, "ground_state": {"method": "r²SCAN+rVV10", "program": "dft", "energy_above_hull_meV_per_atom": 315, "band_gap_eV": 2.12, "magnetic_order": "none"}, "notes_on_the_results": {"notes": ["With 2% less and more volume (steps of 0.02 in ln V), and the shape and atoms relaxed, the pressure changes by +0.28 and −0.23 GPa, which is a bulk modulus of 12.9 GPa. Each 1% of volume changes a by 0.06%, b by 0.18% and c by 0.73%, and the angles too.", "The r²SCAN+rVV10 gap changes by +10 meV when squeezed and by −7 meV when stretched, so dE/d ln V is −0.44 eV and dE/dP is 34.1 meV per GPa.", "The least direct gap changes by −7 meV when squeezed and by +4 meV when stretched, so its dE/d ln V is 0.27 eV and its dE/dP is −20.5 meV per GPa.", "A slope of under 1 eV in the volume is within the method's error, so even its sign is unsure.", "The remaining notes are on the crystal's structure and ground state.", "Its volume ends 7% smaller than in the measured structure from which it began. The calculation leaves out thermal and zero-point expansion."]}, "run_times": {"this_property": ["r²SCAN+rVV10 relaxation in a fixed cell, 11 runs (57 atoms, 72 k-points): from 25 s (1 step) to 2.2 min (11 steps) on 16 vCPUs (AMD EPYC), summing to 14 min.", "r²SCAN+rVV10 single point with band energies, 3 runs (57 atoms, 24 k-points): from 17 s (bands at 50 k-points) to 20 s (bands at 49 k-points) on 16 vCPUs (AMD EPYC), summing to 55 s.", "Together these used 4.0 vCPU-hours."]}}